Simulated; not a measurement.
{"formula": "AlMo4S8", "space_group": "F-43m", "property": "effective masses", "method": {"name": "r²SCAN without spin–orbit coupling or phonons, as the bare bands' conductivity masses, averaged over each edge's carriers at 300 K", "program": "The DFT code and BoltzTraP2 26.3.1"}, "notes": ["The distance to the next band is the least at one k-point, among the states within 0.1 eV of the edge.", "The masses are averaged over magnetic domains.", "A density-of-states mass is that of one band with both spins which would hold as many carriers.", "The moments are held in their order, which a real crystal may have lost at 300 K. Another order, even of nearly the same energy, can halve or double a heavy mass.", "The remaining notes are on the crystal's structure and ground state.", "r²SCAN can choose the wrong magnetic order, or give one to a crystal that really has none."], "caution": "Some of these results are doubtful; see the notes after them.", "values": {"electron_mass_mₑ": 11, "electron_density_of_states_mass_mₑ": 4.0, "effective_density_of_conduction_states_at_300_K_per_cm3": 2e+20, "conduction_bottom_at": "Γ", "distance_to_the_next_conduction_band_of_its_spin_eV": 1.21, "distance_to_the_conduction_bottom_of_the_other_spin_eV": 1.05, "hole_mass_mₑ": 4.7, "hole_density_of_states_mass_mₑ": 5.1, "effective_density_of_valence_states_at_300_K_per_cm3": 2.9e+20, "valence_top_at": "X", "distance_to_the_next_valence_band_of_its_spin_eV": 0.03, "distance_to_the_valence_top_of_the_other_spin_eV": 0.09}, "structure": {"cell": {"a": 9.786}, "sites": [["Al", "4a", 0, 0, 0], ["Mo", "16e", 0.3984, 0.3984, 0.3984], ["S", "16e", 0.134, 0.134, 0.134], ["S", "16e", 0.6332, 0.6332, 0.6332]], "relaxed_in": "r²SCAN", "starting_structure": "a measured one from the Crystallography Open Database"}, "ground_state": {"method": "r²SCAN", "program": "dft", "energy_above_hull_meV_per_atom": 0, "magnetic_order": "ferromagnetic", "kind_of_order_is_decided_in_this_method": false}, "notes_on_the_results": {"notes": ["The gap of these bands, 0.32 eV, is well under HSE06's, 1.00, but HSE06 can overstate the gaps of such compounds, so either may be the nearer.", "The real crystal may be a metal, without these band edges.", "The remaining notes are on the crystal's structure and ground state.", "The magnetic order is undecided, since the lowest states are too close to rank with confidence.", "A distortion to a lower symmetry strains the crystal by up to 1.2% and shifts atoms by up to 0.05 Å, which is averaged out in the structure that is given.", "In r²SCAN, a gap as narrow as this crystal's is often half the real one, or less."], "on_the_method": {"known_error": "We have no test on magnets or on bands as narrow as its electrons' and holes', whose masses depend strongly on the functional, and whose real carriers often hop as small polarons."}}, "run_times": {"this_property": ["r²SCAN single point with band energies, 5 runs (13 atoms, 243 k-points, spin-polarised): from 16 s (bands at 32 k-points) to 64 s (bands at 320 k-points) on 16 vCPUs (AMD EPYC), summing to 3.1 min.", "BoltzTraP2, band interpolation and Boltzmann transport (13 atoms, 6 bands, 228 irreducible k-points): 6 s on 4 vCPUs (Intel Xeon).", "Together these used 50 vCPU-minutes."]}}